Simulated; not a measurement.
{"formula": "Ti2Co2Au", "space_group": "P4/mbm", "property": "relaxed structure and formation energy", "method": {"name": "r²SCAN", "program": "our DFT code", "known_error": "On magnetic metals in our tests, it missed measured formation enthalpies by 0.08 eV per atom and volumes by 2% on average. Its competing phases and elements may have used any of our builds. Put on one zero, their energies agreed within 0.13 meV per atom in nine of ten, but about one magnetic run in fifty ended in another state."}, "notes": ["A learned potential took the relaxation's first steps, and DFT finished it. No distortion of lower symmetry was looked for, except any that an order of spins or orbitals brings, so the crystal may be unstable against one.", "The values with spin–orbit coupling rest on a further run, with no atom moved and the spins started along c. All the others leave it out. In our tests on six compounds, our DFT code and VASP differed by 0.01 eV per atom on average in the coupling's effect on the formation energy.", "The hull is built from a list of measured and predicted phases of these elements, in the same method. Most of those were relaxed by a learned potential and then loosely by DFT, which in a few left the potential's cell as it was.", "In our tests the cohesive energies of 22 transition metals missed by 0.4 eV per atom on average, and a compound carries its elements' errors in proportion.", "The states at the Fermi level are averaged over about 0.1 eV.", "The formation energy is relative to ω-Ti (lower in r²SCAN than its usual form), ferromagnetic fcc Co (lower in r²SCAN than its usual form) and fcc Au.", "Our list of phases has no other structure of this formula, so none was compared.", "r²SCAN puts the magnetic metals Cr, Fe and Co too low in energy beside many of their compounds, so one that has been made can seem unstable, most of all where that element is among its competing phases. In our tests, the formation energies of CoSb, Co₂P, Zr₂Co, HfCo₂, FeGe, FeSi and Cr₃Si lay about 0.1 to 0.2 eV per atom above measured ones, but those of Pt's alloys with Cr or Fe (CrPt₃, FePt, FePt₃ and Fe₃Pt) lay about as far below.", "r²SCAN can give a metal moments that are too large, or that the real one lacks, and can choose the wrong order."], "values": {"formation_energy_eV_per_atom": -0.309, "energy_above_hull_meV_per_atom": 83, "cohesive_energy_eV_per_atom": 4.76, "band_gap_eV": 0.0, "states_at_fermi_level_per_eV_per_atom": 0.6, "unenhanced_sommerfeld_coefficient_mJ_per_K2_per_mol_of_atoms": 1.41, "density_g_per_cm3": 9.92, "volume_Å3_per_atom": 13.74, "magnetic_order": "antiferromagnetic", "kind_of_order_is_decided_in_this_method": true, "net_moment_μB_per_formula_unit": 0.0, "formation_energy_with_spin_orbit_eV_per_atom": -0.324, "band_gap_with_spin_orbit_eV": 0.0, "states_at_fermi_level_with_spin_orbit_per_eV_per_atom": 0.6, "dimensions_of_bonding": 3, "is_polar": false, "nearest_neighbours_Å": {"Ti–Co": 2.46, "Co–Au": 2.68}, "neighbours": {"Ti": "6 Co (2 at 2.46 and 4 at 2.51 Å), 3 Ti (2 at 2.92 and 1 at 3.17 Å) and 4 Au at 2.95 Å", "Co": "6 Ti (2 at 2.46 and 4 at 2.51 Å), 3 Co (1 at 2.56 and 2 at 2.92 Å) and 2 Au at 2.68 Å", "Au": "4 Co at 2.68 Å, 2 Au at 2.92 Å and 8 Ti at 2.95 Å"}, "lowest_mixture_of_other_formulas": [{"formula": "TiCo", "space_group": "Pm-3m", "share_of_atoms": 0.6, "formation_energy_eV_per_atom": -0.408, "structure_is_from": "the Materials Project"}, {"formula": "TiAu2", "space_group": "Cmcm", "share_of_atoms": 0.3, "formation_energy_eV_per_atom": -0.489, "structure_is_from": "our own calculations"}, {"formula": "Co", "share_of_atoms": 0.1}], "energy_above_that_mixture_meV_per_atom": 83}, "structure": {"cell": {"a": 6.86, "c": 2.92}, "sites": [["Ti", "4g", 0.1636, 0.6636, 0], ["Co", "4h", 0.3679, 0.8679, 0.5], ["Au", "2b", 0, 0, 0.5]], "relaxed_in": "r²SCAN", "before_relaxation": {"source": "a calculated one from the Open Quantum Materials Database", "space_group": "P4/mbm", "cell": {"a": 6.904, "c": 2.904}, "sites": [["Ti", "4g", 0.1626, 0.6626, 0], ["Co", "4h", 0.3674, 0.8674, 0.5], ["Au", "2b", 0, 0, 0.5]]}}, "run_times": {"relaxation_and_ground_state": ["The learned potential PET-OMat, first guess at the structure, which DFT may not use (10 atoms): 8 s on 4 vCPUs (AMD EPYC).", "Our DFT code, r²SCAN single point, 27 runs (10 atoms): from 13 s (72 k-points, spin-polarised) to 4.1 min (350 k-points, spin-polarised, light settings) on 4 vCPUs (AMD EPYC), summing to 36 min.", "Our DFT code, r²SCAN single point, 18 runs (spin-polarised): from 18 s (20 atoms, 162 k-points, light settings) to 92 s (10 atoms, 350 k-points, light settings) on 16 vCPUs (AMD EPYC), summing to 11 min.", "Our DFT code, r²SCAN relaxation, 2 runs (spin-polarised): 19 s (10 atoms, 256 k-points, 5 steps) and 36 s (20 atoms, 128 k-points, 6 steps) on 16 vCPUs (AMD EPYC).", "Our DFT code, r²SCAN single point, 8 runs (20 atoms, 160 k-points, spin-polarised, light settings): 51 s to 2.2 min each on 16 vCPUs (AMD EPYC), summing to 9.3 min.", "Our DFT code, r²SCAN single point with band energies (10 atoms, 600 k-points, bands at 278 k-points, spin-polarised): 27 s on 16 vCPUs (AMD EPYC).", "Our DFT code, r²SCAN single point with density of states (10 atoms, 162 k-points, 1,296-point k-mesh for the density of states, spin-polarised): 17 s on 16 vCPUs (AMD EPYC).", "Our DFT code, r²SCAN+SOC single point with density of states (10 atoms, 162 k-points, 1,296-point k-mesh for the density of states): 44 s on 16 vCPUs (AMD EPYC).", "Together these used 8.5 vCPU-hours."]}}